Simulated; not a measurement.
{"formula": "WMoF6", "space_group": "R-3", "property": "effective masses", "method": {"name": "r²SCAN+U without spin–orbit coupling or phonons, as the bare bands' conductivity masses, averaged over each edge's carriers at 300 K", "program": "The DFT code and BoltzTraP2 26.3.1"}, "notes": ["A carrier's mass is the harmonic mean over directions.", "The distance to the next band is the least at one k-point, among the states within 0.1 eV of the edge.", "A density-of-states mass is that of one band with both spins which would hold as many carriers.", "Spin–orbit coupling on its heavy atoms can change the masses markedly.", "The moments are held in their order, which a real crystal may have lost at 300 K. Another order, even of nearly the same energy, can halve or double a heavy mass.", "These masses can depend strongly on the U, and with the same U two codes differed by a quarter in one of our tests. Real carriers in such a crystal may hop as small polarons, which are left out.", "Coordinates of k are in the reciprocal axes of the conventional cell.", "The remaining notes are on the crystal's structure and ground state.", "The gap in r²SCAN+U may be too narrow, but a U on Mo or W can also open a gap in a crystal that is really a metal.", "The magnetic orders were compared without spin–orbit coupling, which is strong on W, and can change which is lowest.", "r²SCAN+U can choose the wrong magnetic order, or give one to a crystal that really has none."], "caution": "Some of these results are doubtful; see the notes after them.", "values": {"electron_mass_mₑ": 1.5, "electron_masses_by_direction_mₑ": {"in the ab plane": 1.6, "along c": 1.3}, "electron_density_of_states_mass_mₑ": 4.2, "effective_density_of_conduction_states_at_300_K_per_cm3": 2.1e+20, "conduction_bottom_at": "zone-boundary point k = (0, 0.5, 1)", "distance_to_the_next_conduction_band_of_its_spin_eV": 0.0, "distance_to_the_conduction_bottom_of_the_other_spin_eV": 0.15, "hole_mass_mₑ": 8.4, "hole_masses_by_direction_mₑ": {"in the ab plane": 9.4, "along c": 7.0}, "hole_density_of_states_mass_mₑ": 4.7, "effective_density_of_valence_states_at_300_K_per_cm3": 2.6e+20, "valence_top_at": "zone-boundary point k = (0, 0, 1.5)", "distance_to_the_next_valence_band_of_its_spin_eV": 0.08, "distance_to_the_valence_top_of_the_other_spin_eV": 0.87}, "structure": {"cell": {"a": 5.159, "c": 14.804}, "sites": [["W", "3a", 0, 0, 0], ["Mo", "3b", 0, 0, 0.5], ["F", "18f", -0.0006, 0.3571, 0.2493]], "relaxed_in": "r²SCAN+U (U = 3 eV on W and 2.7 eV on Mo)", "starting_structure": "a calculated one from the Alexandria database"}, "ground_state": {"method": "r²SCAN+U", "program": "dft", "energy_above_hull_meV_per_atom": 0, "magnetic_order": "ferrimagnetic"}, "notes_on_the_results": {"notes": ["HSE06 puts the conduction bottom near k = (0, 0.25, 0.5), so the electrons' masses may differ from these."], "on_the_method": {"known_error": "We have no test on magnets or on bands as narrow as its holes', whose masses depend strongly on the functional and the U, and whose real carriers often hop as small polarons."}}, "run_times": {"this_property": ["r²SCAN+U single point with band energies, 5 runs (8 atoms, 7×7×7 k-mesh, spin-polarised): from 9 s (bands at 78 k-points) to 15 s (bands at 320 k-points) on 16 vCPUs (AMD EPYC), summing to 59 s.", "BoltzTraP2, band interpolation and Boltzmann transport (8 atoms, 9 bands, 603 irreducible k-points): 15 s on 4 vCPUs (AMD EPYC).", "Together these used 17 vCPU-minutes."]}}